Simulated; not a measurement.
{"formula": "Pb3O4", "space_group": "P4_2/mbc", "property": "relaxed structure and ground state", "method": {"name": "RPBE", "program": "dft", "in_general": "The crystal is relaxed with density functional theory in a plane-wave PAW code, using RPBE, a GGA functional, with spin. DFT starts from a learned potential's guess (PET-MAD or PET-OMat) where that lies near the starting structure, and from the starting structure too where the guess goes far. A few collinear magnetic orders are tried wherever a moment survives, and the relaxation keeps the starting symmetry unless such an order lowers it. All this is at 0 K, for perfectly ordered crystals, without zero-point energy, spin–orbit coupling, a Hubbard U or long-range dispersion forces.", "caveats": ["Spin–orbit coupling, which is left out, may narrow or close this gap. In our tests on 186 insulators with lead, pooled over methods from PBE and r²SCAN to hybrids and G₀W₀, it took 0.3 eV off the gap in the median, and up to 1.4."]}, "structure": {"cell": {"a": 9.232, "c": 6.848}, "sites": [["Pb", "4d", 0, 0.5, 0.25], ["Pb", "8h", 0.1493, 0.1713, 0], ["O", "8g", 0.3307, 0.8307, 0.25], ["O", "8h", 0.0944, 0.6305, 0]], "relaxed_in": "RPBE", "starting_structure": "a measured one from the Crystallography Open Database", "before_relaxation": {"space_group": "P4_2/mbc", "cell": {"a": 8.811, "c": 6.563}, "sites": [["Pb", "4d", 0, 0.5, 0.25], ["Pb", "8h", 0.14, 0.163, 0], ["O", "8g", 0.329, 0.829, 0.25], ["O", "8h", 0.096, 0.637, 0]]}}, "values": {"volume_Å3_per_atom": 20.85, "density_g_per_cm3": 7.8, "formation_energy_eV_per_atom": -0.92, "band_gap_eV": 1.14, "least_direct_gap_eV": 1.18, "magnetic_order": "none"}, "measured": ["Measured at 293 K: a = 8.811 Å and c = 6.563 Å (Gavarri and Weigel, Journal of Solid State Chemistry, 1975; COD 9012124). The relaxed volume is 14.6% larger. In the measured cell, the relaxed fractional coordinates put every atom within 0.11 Å of its measured place."], "notes_on_the_results": {"notes": ["Relaxed Pb₃O₄: space group P4_2/mbc, 28 atoms in the primitive cell, 20.85 Å³ per atom, 7.80 g/cm³", "Neighbours: Pb1 has 6 O (2 at 2.21 and 4 at 2.27 Å) [PbO₆ octahedron, angles 82 to 99°]. Pb2 has 4 O (2 at 2.27, 1 at 2.40 and 1 at 2.90 Å) [PbO₃ trigonal pyramid]. O1 has 3 Pb (1 at 2.21 and 2 at 2.27 Å). O2 has 4 Pb (2 at 2.27, 1 at 2.40 and 1 at 2.90 Å). The shortest Pb–Pb distance is 3.42 Å.", "Formation energy: −0.920 eV per atom, from fcc Pb (space group Fm-3m) and O₂ molecules.", "Magnetism: no moments survive from a start with parallel spins.", "Band gap (RPBE): 1.14 eV, indirect, from M to Γ. The least direct gap is 1.18 eV, at Γ. Spin–orbit coupling, which is left out, may narrow or close this gap. In our tests on 186 insulators with lead, pooled over methods from PBE and r²SCAN to hybrids and G₀W₀, it took 0.3 eV off the gap in the median, and up to 1.4."]}, "run_times": {"this_calculation": ["RPBE single point, 2 runs (28 atoms): 18 s (16 k-points, spin-polarised) and 56 s (72 k-points) on 4 vCPUs.", "RPBE relaxation (28 atoms, 16 k-points, 7 steps): 24 s on 4 vCPUs (AMD EPYC).", "RPBE single point with band energies (28 atoms, 16 k-points, bands at 28 k-points): 7 s on 16 vCPUs (AMD EPYC).", "RPBE single point with band energies (28 atoms, 16 k-points, bands at 14 k-points): 16 s on 4 vCPUs (AMD EPYC).", "Together these used 9.5 vCPU-minutes."]}}